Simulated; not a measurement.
{"formula": "YIr2Si2", "space_group": "I4/mmm", "property": "electric field gradients and quadrupole couplings", "method": {"name": "r²SCAN", "program": "dft", "known_error": "In our tests on 74 crystals, 83 quadrupole couplings of various elements lay typically 10% from the measured ones, and within 25% four times in five, though small ones can be far off."}, "notes": ["Spin–orbit coupling is left out, which can move the gradients at and beside Ir. In our tests it moved some heavy elements' by next to nothing, and Bi's in Bi₂Se₃ by over half."], "caution": "Some of these results are doubtful; see the notes after them.", "values": {"sites": null}, "structure": {"cell": {"a": 4.061, "c": 9.935}, "sites": [["Y", "2a", 0, 0, 0], ["Ir", "4d", 0, 0.5, 0.25], ["Si", "4e", 0, 0, 0.3778]], "relaxed_in": "r²SCAN", "starting_structure": "a calculated one from the Materials Project"}, "ground_state": {"method": "r²SCAN", "program": "dft", "energy_above_hull_meV_per_atom": 0, "magnetic_order": "none"}, "notes_on_the_results": {"notes": ["The gradients are for atoms at rest. Vzz is the tensor's principal value of largest size, in 10²¹ V/m², and η its asymmetry. C_Q is the size of eQVzz/h, for ¹⁹¹Ir, which has spin 3/2 and Q = +816 mb (Stone, IAEA, INDC(NDS)-0833, 2021). None is given as a value, since a gradient at Ir didn't settle.", "The gradient at Ir didn't settle, since its Vzz of about −0.58 changes by 0.21 on a coarser mesh of k-points.", "Vzz at other sites: Y −3.85, Si +0.31.", "At another element's site that isn't called unsure, a coarser mesh of k-points may change the gradient by up to a quarter, or by 0.04 × 10²¹ V/m² where it is small.", "The remaining notes are on the crystal's structure and ground state.", "Learned potentials relaxed some other structures of this formula and put them higher, and DFT didn't calculate them, so one may still be lower."]}, "run_times": {"this_property": ["r²SCAN single point with electric field gradients, 2 runs (5 atoms, 800 eV cutoff): 35 s (2,304 k-points) and 66 s (4,800 k-points) on 4 vCPUs (Intel Xeon)."]}}